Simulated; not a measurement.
{"formula": "GeSiTe3", "space_group": "P-31m", "property": "Raman spectrum", "method": {"name": "harmonic modes at Γ, from force constants by displacements in r²SCAN+rVV10", "program": "The DFT code, with our own scripts for the modes and their symmetries", "known_error": "In our tests on 8 metals, half of 23 measured Raman lines were met within 2.1%, but three were 13 to 15% off."}, "notes": ["Only a few kinds of bond are examined in naming a mode's motion, so it may also stretch others.", "The lines' areas aren't calculated.", "The k-points can move a metal's low modes far: in our tests a denser mesh raised one by half in one metal, and made a large imaginary one real in another.", "The values leave out spin–orbit coupling."], "caution": "Some of these results are doubtful; see the notes after them.", "values": {"lines_allowed_by_symmetry": 8, "strongest_line_cm-1": null, "strongest_line_percent_of_area": null, "strongest_line_efficiency_1e-9_per_cm_per_sr": null, "total_efficiency_1e-9_per_cm_per_sr": null, "lines": [{"frequency_cm-1": 76, "symmetry": "Eg", "kinetic_energy_and_motion": "Te 90%; turns Si₂Te₆ groups"}, {"frequency_cm-1": 77, "symmetry": "Eg", "kinetic_energy_and_motion": "Te 96%; bends Si₂Te₆ groups"}, {"frequency_cm-1": 107, "symmetry": "A1g", "kinetic_energy_and_motion": "Te 100%; bends Si₂Te₆ groups"}, {"frequency_cm-1": 109, "symmetry": "Eg", "kinetic_energy_and_motion": "Te 92%; bends Si₂Te₆ groups"}, {"frequency_cm-1": 125, "symmetry": "Eg", "kinetic_energy_and_motion": "Ge 88%; stretches Ge–Te"}, {"frequency_cm-1": 143, "symmetry": "A1g", "kinetic_energy_and_motion": "Te 99%; stretches Si–Te symmetrically"}, {"frequency_cm-1": 354, "symmetry": "Eg", "kinetic_energy_and_motion": "Si 90%; stretches Si–Te antisymmetrically"}, {"frequency_cm-1": 471, "symmetry": "A1g", "kinetic_energy_and_motion": "Si 99%; stretches Si–Si"}], "optical_modes_by_where_symmetry_allows_them": {"Raman": "3A1g + 5Eg", "infrared": "3A2u + 4Eu", "neither Raman nor infrared": "A1u + 2A2g"}}, "structure": {"cell": {"a": 6.88, "c": 7.074}, "sites": [["Ge", "2c", "1/3", "2/3", 0], ["Si", "2e", 0, 0, 0.1633], ["Te", "6k", 0.3491, 0, 0.2659]], "relaxed_in": "r²SCAN+rVV10", "starting_structure": "a calculated one from the Open Quantum Materials Database"}, "ground_state": {"method": "r²SCAN+rVV10", "program": "dft", "energy_above_hull_meV_per_atom": 10, "magnetic_order": "none"}, "notes_on_the_results": {"notes": ["In r²SCAN+rVV10 the crystal has no gap, so any laser would be in resonance.", "A separate calculation of its harmonic spectrum, by frozen waves, found no imaginary mode at its own wavevectors."]}, "run_times": {"this_property": ["r²SCAN+rVV10 finite-difference Γ-point phonons with their ground state (10 atoms, 7×7×7 k-mesh): 3.8 min on 16 vCPUs (AMD EPYC)."]}}